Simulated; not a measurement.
{"formula": "WMo4", "space_group": "I4/m", "property": "relaxed structure and formation energy", "method": {"name": "r²SCAN", "program": "dft", "known_error": "On alloys and other crystals with few anions or none in our tests, it missed measured formation enthalpies by 0.05 eV per atom and volumes by 1.5% on average. Its competing phases and elements may have used any of our builds. Put on one zero, their energies agreed within 0.13 meV per atom in nine of ten, but about one magnetic run in fifty ended in another state."}, "notes": ["A learned potential took the relaxation's first steps, and DFT finished it. No distortion of lower symmetry was looked for, except any that an order of spins or orbitals brings, so the crystal may be unstable against one.", "The values with spin–orbit coupling rest on a further run, with no atom moved. All the others leave it out.", "The hull is built from a list of measured and predicted phases of these elements, in the same method. Most of those were relaxed by a learned potential and then loosely by DFT, which in a few left the potential's cell as it was.", "In our tests the cohesive energies of 22 transition metals missed by 0.4 eV per atom on average, and a compound carries its elements' errors in proportion.", "The states at the Fermi level are averaged over about 0.1 eV.", "The formation energy is relative to bcc W and bcc Mo."], "structure": {"cell": {"a": 7.055, "c": 3.152}, "sites": [["W", "2a", 0, 0, 0], ["Mo", "8h", 0.1999, 0.3996, 0]], "relaxed_in": "r²SCAN", "before_relaxation": {"source": "a calculated one from the Alexandria database", "space_group": "I4/m", "cell": {"a": 7.082, "c": 3.172}, "sites": [["W", "2a", 0, 0, 0], ["Mo", "8h", 0.2, 0.4, 0]]}}, "values": {"formation_energy_eV_per_atom": 0.001, "energy_above_hull_meV_per_atom": 4, "cohesive_energy_eV_per_atom": 6.1, "band_gap_eV": 0.0, "states_at_fermi_level_per_eV_per_atom": 0.52, "unenhanced_sommerfeld_coefficient_mJ_per_K2_per_mol_of_atoms": 1.22, "density_g_per_cm3": 12.01, "volume_Å3_per_atom": 15.69, "magnetic_order": "none", "formation_energy_with_spin_orbit_eV_per_atom": 0.005, "band_gap_with_spin_orbit_eV": 0.0, "states_at_fermi_level_with_spin_orbit_per_eV_per_atom": 0.51, "dimensions_of_bonding": 3, "is_polar": false, "nearest_neighbours_Å": {"Mo–Mo": 2.73, "W–Mo": 2.73}, "neighbours": {"W": "12 Mo (8 at 2.73 and 4 at 3.15 Å) and 2 W at 3.15 Å", "Mo": "11 Mo (6 at 2.73, 2 at 3.15 and 3 at 3.16 Å) and 3 W (2 at 2.73 and 1 at 3.15 Å)"}, "lowest_mixture_of_other_formulas": [{"formula": "Mo", "share_of_atoms": 0.6}, {"formula": "WMo", "space_group": "Pm-3m", "share_of_atoms": 0.4, "formation_energy_eV_per_atom": -0.008, "structure_is_from": "OQMD"}], "energy_above_that_mixture_meV_per_atom": 4}, "notes_on_the_results": {"notes": ["Another structure of this formula, one from Alexandria in space group C2/m, is level with the crystal, and has nearly the same volume.", "No lower state came from starting with parallel spins."]}, "run_times": {"relaxation_and_ground_state": ["The learned potential PET-MAD, first guess at the structure, which DFT may not use (5 atoms): 9 s on 4 vCPUs (AMD EPYC).", "r²SCAN single point, 5 runs (5 atoms): from 8 s (160 k-points, spin-polarised) to 16 s (375 k-points, spin-polarised, light settings) on 4 vCPUs (Intel Xeon), summing to 63 s.", "r²SCAN relaxation (5 atoms, 648 k-points, 6 steps): 18 s on 4 vCPUs (Intel Xeon).", "r²SCAN relaxation (5 atoms, 1,029 k-points, 6 steps): 9 s on 16 vCPUs (Intel Xeon).", "r²SCAN single point with band energies (5 atoms, 648 k-points, bands at 409 k-points): 19 s on 4 vCPUs (Intel Xeon).", "r²SCAN single point with density of states (5 atoms, 324 k-points, 2,592-point k-mesh for the density of states): 20 s on 4 vCPUs (Intel Xeon).", "r²SCAN+SOC single point with density of states (5 atoms, 324 k-points, 2,592-point k-mesh for the density of states): 22 s on 16 vCPUs (Intel Xeon).", "Together these used 17 vCPU-minutes."]}}